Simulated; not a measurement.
{"formula": "Li3Mg(CO3)(PO4)", "space_group": "P2_1", "property": "effective masses", "method": {"name": "r²SCAN without spin–orbit coupling or phonons, as the bare bands' conductivity masses, averaged over each edge's carriers at 300 K", "program": "The DFT code and BoltzTraP2 26.3.1", "known_error": "We have no test on bands as narrow as its holes', whose masses depend strongly on the functional, and whose real carriers often hop as small polarons, while in our tests the electrons' masses of 12 semiconductors were 8% off HSE06's."}, "notes": ["A carrier's mass is the harmonic mean over directions.", "The distance to the next band is the least at one k-point, among the states within 0.1 eV of the edge.", "A density-of-states mass gives the effective density of states at 300 K, and can lie under the conductivity mass where a band isn't parabolic.", "The remaining notes are on the crystal's structure and ground state.", "The gap in r²SCAN is typically 20 to 30% too narrow, by our tests."], "structure": {"cell": {"a": 4.966, "b": 6.391, "c": 8.263, "beta": 91.89}, "sites": [["Li", "2a", 0.0265, 0, 0.0021], ["Li", "2a", 0.4118, 0.2808, 0.8298], ["Li", "2a", 0.4369, 0.1195, 0.4819], ["Mg", "2a", 0.0488, 0.765, 0.7253], ["C", "2a", 0.4741, 0.2699, 0.1339], ["P", "2a", 0.0453, 0.7648, 0.3334], ["O", "2a", 0.0491, 0.0736, 0.7672], ["O", "2a", 0.0722, 0.4531, 0.7637], ["O", "2a", 0.084, 0.2505, 0.5004], ["O", "2a", 0.2256, 0.2595, 0.0843], ["O", "2a", 0.3527, 0.7831, 0.3549], ["O", "2a", 0.3401, 0.7827, 0.9706], ["O", "2a", 0.4636, 0.7661, 0.7147]], "relaxed_in": "r²SCAN", "starting_structure": "a calculated one from the Alexandria database"}, "values": {"electron_mass_mₑ": 1.7, "electron_masses_by_direction_mₑ": {"along a": 1.2, "along c": 1.6, "along b": 4.0}, "electron_density_of_states_mass_mₑ": 1.5, "effective_density_of_conduction_states_at_300_K_per_cm3": 4.7e+19, "conduction_bottom_at": "Γ", "distance_to_the_next_conduction_band_eV": 0.08, "hole_mass_mₑ": 7.8, "hole_masses_by_direction_mₑ": {"at 6° from the normal to the ab plane": 6.4, "along b": 7.0, "at 6° from a": 12}, "hole_density_of_states_mass_mₑ": 13, "effective_density_of_valence_states_at_300_K_per_cm3": 1.2e+21, "valence_top_at": "Γ", "distance_to_the_next_valence_band_eV": 0.0}, "ground_state": {"method": "r²SCAN", "program": "dft", "energy_above_hull_meV_per_atom": 52, "magnetic_order": "none"}, "run_times": {"this_property": ["r²SCAN single point with band energies, 5 runs (26 atoms, 40 k-points): from 18 s (bands at 63 k-points) to 52 s (bands at 320 k-points) on 16 vCPUs (Intel Xeon), summing to 2.7 min.", "r²SCAN single point with band energies (26 atoms, 40 k-points, bands at 1 k-point): 22 s on 4 vCPUs (Intel Xeon).", "BoltzTraP2, band interpolation and Boltzmann transport (26 atoms, 9 bands, 524 irreducible k-points): 5 s on 4 vCPUs (AMD EPYC).", "Together these used 44 vCPU-minutes."]}}